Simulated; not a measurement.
{"film": "amorphous In–Ga–Zn oxide (In:Ga:Zn = 5:1:3)", "defect": "none", "method": "Plane-wave PAW DFT in VASP 6.6.1, with the potentials In_d, Ga_d_GW, Zn, O and H, at 450 eV, in a periodic amorphous cell of about 72 metal atoms, made self-consistent at the one k-point (¼, ¼, ¼). Each run begins with a rough one in PBEsol, which in a charged cell gives a BRMIX warning, as it starts from neutral atoms. Every run is a single point at a structure that r²SCAN relaxed in our DFT code, in a cell that a learned potential had quenched. r²SCAN and LAK are meta-GGAs, and HSE06 is a screened hybrid. A shift is a core electron's binding energy, as XPS sees it, less its element's mean in the perfect cell. An initial-state shift has no hole, and is that of the depth of r²SCAN's 1s level, for the metals too. A shift with the hole comes from the cost in total energy of taking an electron from one atom's O 1s, In 3d, Ga 2p or Zn 2p shell and out of the cell, while the valence electrons relax, without spin, and the atoms and the other core electrons are held. That cost less the 1s level's depth is set against its mean over eight O, or two atoms of that metal, drawn at random from the perfect cell, and the difference is added to the initial-state shift. So a cell's drawn atoms of one element have the same mean shift in every method, and the methods' agreement on the metals is partly by construction. The crystals were relaxed in r²SCAN in VASP, and then run likewise. In, Ga and Zn count as bonded to O within 2.65, 2.35 and 2.5 Å, and to H within 2.45, 2.2 and 2.25, and H to O within 1.3.", "film's_making": "The film is modelled by 6 cubic, periodic and stoichiometric cells of 168 atoms, with no surface and no hydrogen of their own. A learned potential cooled each from a melt, at 10 K/ps from 1,900 to 700 K, at no pressure. 2 more of this film's cells were dropped for beginning to crystallise. r²SCAN relaxed the cells to zero pressure, though a cube keeps a shear stress of about 1 GPa, and aged them: it put a vacancy (neutral, and +2) or a proton at each O, or a hydride beside each metal atom, relaxed, undid that and relaxed again, and kept any form that was over 0.04 eV lower with no O–O or metal–metal bond. A wider search can still find lower ones. A sputtered or ALD film isn't made so, and its structure may differ.", "known_errors": "An initial-state shift can have the wrong sign beside a defect: in our first 450 or so defects, r²SCAN's hole added 0.4 to 1.0 eV at a hydroxyl, and took 0.3 to 1.0 eV from a metal with trapped electrons, 0.2 ± 0.1 from a hydride's metal and 0.1 ± 0.2 from an O beside a vacancy. Beside a charged defect that was alone, with no free carriers, the shifts would be roughly 0.2 eV higher for each positive charge and lower for each negative one, which can be 100% of them, and that isn't added. The few drawn atoms leave the zero of the shifts with a hole unsure by about 0.04 eV, or 8% of a shift of 0.5 eV. In five defects' cells, a cutoff of 600 eV or four k-points moved r²SCAN's shifts by at most 0.01 eV, or 2% of their mean size. Between gases, such shifts were within about 5% of those of PySCF with all electrons, though each metal had only two or three gases. No larger cell was tried, and no second code has repeated a film.", "lab_check": "Against hydroxyls' measured O 1s shifts in eight crystalline hydroxides and oxyhydroxides, r²SCAN's were 14% (0.16 eV) off on average, mostly too small, which passes our bar of 25%. LAK's and HSE06's were 12% off. In amorphous InGaZnO₄, ZnGa₂O₄ and ZnAl₂O₄, seven separations of O 1s from a metal's line, less the same in that metal's own oxide, were 92% (0.23 eV) off in r²SCAN, which misses that bar, though the sources themselves scatter by 0.1 to 0.3 eV. The shifts of metal–metal bonds in GaSe and InSe had the right sign and were 33% too small, but are too few for a test. No shift at a vacancy or a hydride was checked.", "series": "XPS shifts: perfect cells of amorphous In–Ga–Zn oxide (In:Ga:Zn = 5:1:3)", "cell": {"name": "cell 6", "atoms": "In40 Ga8 Zn24 O96", "side_Å": 12.89, "film's_density_g/cm³": 6.31}, "atoms": [{"line": "In 3d of atom 20", "neighbours": "O at 2.06, 2.06, 2.06, 2.09 and 2.25 Å; nearest metal Ga at 3.05 Å", "initial-state_shift_in_r²SCAN_eV": -0.17, "shift_with_the_hole_eV": {"r²SCAN": -0.1, "LAK": -0.13, "HSE06": -0.09}}, {"line": "In 3d of atom 34", "neighbours": "O at 2.18, 2.18, 2.19, 2.21, 2.28 and 2.36 Å; nearest metal In at 3.17 Å", "initial-state_shift_in_r²SCAN_eV": 0.16, "shift_with_the_hole_eV": {"r²SCAN": 0.08, "LAK": 0.11, "HSE06": 0.08}}, {"line": "Ga 2p of atom 42", "neighbours": "O at 1.81, 1.87, 1.87, 2.01 and 2.20 Å; nearest metal Zn at 2.82 Å", "initial-state_shift_in_r²SCAN_eV": -0.09, "shift_with_the_hole_eV": {"r²SCAN": -0.11, "LAK": -0.13, "HSE06": -0.12}}, {"line": "Ga 2p of atom 43", "neighbours": "O at 1.88, 1.93, 1.97, 2.00, 2.02 and 2.22 Å; nearest metal Ga at 2.96 Å", "initial-state_shift_in_r²SCAN_eV": -0.2, "shift_with_the_hole_eV": {"r²SCAN": -0.18, "LAK": -0.17, "HSE06": -0.18}}, {"line": "Zn 2p of atom 50", "neighbours": "O at 2.00, 2.01, 2.03, 2.04 and 2.48 Å; nearest metal Zn at 2.80 Å", "initial-state_shift_in_r²SCAN_eV": 0.01, "shift_with_the_hole_eV": {"r²SCAN": 0.06, "LAK": 0.07, "HSE06": 0.06}}, {"line": "Zn 2p of atom 57", "neighbours": "O at 1.90, 1.97, 1.98 and 2.00 Å; nearest metal Zn at 2.68 Å", "initial-state_shift_in_r²SCAN_eV": 0.03, "shift_with_the_hole_eV": {"r²SCAN": -0.02, "LAK": -0.03, "HSE06": -0.02}}, {"line": "O 1s of atom 77", "neighbours_(and_how_many_O_each_metal_has)": "Ga at 1.88 Å (4 O), Zn at 2.06 Å (4 O), Zn at 2.12 Å (5 O), In at 2.25 Å (6 O)", "initial-state_shift_in_r²SCAN_eV": 0.28, "shift_with_the_hole_eV": {"r²SCAN": 0.31, "LAK": 0.34, "HSE06": 0.3}}, {"line": "O 1s of atom 81", "neighbours_(and_how_many_O_each_metal_has)": "Ga at 1.90 Å (4 O), Zn at 1.91 Å (4 O), In at 2.13 Å (6 O), Ga at 2.25 Å (5 O)", "initial-state_shift_in_r²SCAN_eV": -0.16, "shift_with_the_hole_eV": {"r²SCAN": 0.02, "LAK": 0.01, "HSE06": 0.01}}, {"line": "O 1s of atom 86", "neighbours_(and_how_many_O_each_metal_has)": "Zn at 1.97 Å (5 O), In at 2.12 Å (5 O), In at 2.14 Å (5 O), Zn at 2.27 Å (5 O)", "initial-state_shift_in_r²SCAN_eV": -0.09, "shift_with_the_hole_eV": {"r²SCAN": -0.19, "LAK": -0.2, "HSE06": -0.2}}, {"line": "O 1s of atom 91", "neighbours_(and_how_many_O_each_metal_has)": "Zn at 2.03 Å (5 O), Zn at 2.06 Å (5 O), In at 2.08 Å (5 O), In at 2.32 Å (5 O)", "initial-state_shift_in_r²SCAN_eV": -0.06, "shift_with_the_hole_eV": {"r²SCAN": -0.24, "LAK": -0.27, "HSE06": -0.26}}, {"line": "O 1s of atom 107", "neighbours_(and_how_many_O_each_metal_has)": "Ga at 1.80 Å (4 O), In at 2.18 Å (6 O), In at 2.19 Å (6 O)", "initial-state_shift_in_r²SCAN_eV": 0.12, "shift_with_the_hole_eV": {"r²SCAN": 0.24, "LAK": 0.28, "HSE06": 0.26}}, {"line": "O 1s of atom 109", "neighbours_(and_how_many_O_each_metal_has)": "Zn at 2.01 Å (5 O), In at 2.10 Å (6 O), In at 2.10 Å (5 O), In at 2.27 Å (6 O)", "initial-state_shift_in_r²SCAN_eV": -0.37, "shift_with_the_hole_eV": {"r²SCAN": -0.39, "LAK": -0.42, "HSE06": -0.38}}, {"line": "O 1s of atom 127", "neighbours_(and_how_many_O_each_metal_has)": "Zn at 1.97 Å (4 O), Zn at 2.10 Å (5 O), In at 2.10 Å (6 O), In at 2.15 Å (5 O)", "initial-state_shift_in_r²SCAN_eV": -0.02, "shift_with_the_hole_eV": {"r²SCAN": -0.06, "LAK": -0.07, "HSE06": -0.06}}, {"line": "O 1s of atom 138", "neighbours_(and_how_many_O_each_metal_has)": "Ga at 2.00 Å (6 O), In at 2.14 Å (6 O), In at 2.19 Å (6 O), In at 2.25 Å (5 O)", "initial-state_shift_in_r²SCAN_eV": 0.03, "shift_with_the_hole_eV": {"r²SCAN": 0.03, "LAK": 0.04, "HSE06": 0.05}}], "initial-state_shifts_of_all_its_atoms_in_r²SCAN_eV": {"In": {"atoms": 40, "standard_deviation": 0.2, "least": -0.41, "most": 0.39, "mean_by_neighbours,_where_three_or_more_have_them": {"the 20 with 5 O": 0.02, "the 20 with 6 O": -0.02}}, "Ga": {"atoms": 8, "standard_deviation": 0.2, "least": -0.26, "most": 0.31, "mean_by_neighbours,_where_three_or_more_have_them": {"the 4 with 4 O": 0.1, "the 3 with 5 O": -0.07}}, "Zn": {"atoms": 24, "standard_deviation": 0.19, "least": -0.41, "most": 0.41, "mean_by_neighbours,_where_three_or_more_have_them": {"the 16 with 4 O": 0.04, "the 8 with 5 O": -0.07}}, "O": {"atoms": 96, "standard_deviation": 0.26, "least": -0.58, "most": 0.65, "mean_by_neighbours,_where_three_or_more_have_them": {"the 3 with In2Ga": 0.09, "the 4 with In2GaZn": 0.17, "the 6 with In2Zn": -0.25, "the 16 with In2Zn2": 0.02, "the 7 with In3": -0.35, "the 6 with In3Ga": 0.06, "the 20 with In3Zn": 0.11, "the 8 with In4": 0.11, "the 3 with In4Zn": 0.05, "the 3 with InGa2": -0.07, "the 4 with InGaZn": -0.13, "the 5 with InGaZn2": 0.12, "the 4 with InZn3": -0.2}}}, "mean_binding_energy_of_O_1s_less_a_metal_line's,_less_the_same_in_its_crystalline_oxide_eV": {"In 3d, against In₂O₃": {"r²SCAN": -0.03, "LAK": -0.04, "HSE06": -0.06}, "Ga 2p, against β-Ga₂O₃": {"r²SCAN": -0.34, "LAK": -0.37, "HSE06": -0.32}, "Zn 2p, against ZnO": {"r²SCAN": -0.41, "LAK": -0.4, "HSE06": -0.35}}, "mean_seconds_for_one_hole_on_16_vCPUs,_with_the_last_two_starting_from_r²SCAN's_orbitals": {"the start in PBEsol": 251, "r²SCAN": 432, "LAK": 505, "HSE06": 2453}, "run_times": ["r²SCAN ground state, with core levels and field gradients, in VASP (168 atoms): 766 s on 16 vCPUs (AMD EPYC).", "single points with a core hole in r²SCAN, then LAK, then HSE06, in VASP, 14 runs (168 atoms): 2,965 to 5,193 s each on 16 vCPUs (AMD EPYC, Intel Xeon).", "LAK ground state, with core levels and field gradients, in VASP (168 atoms): 1,006 s on 16 vCPUs (AMD EPYC).", "HSE06 ground state, with core levels and field gradients, in VASP (168 atoms): 2,979 s on 16 vCPUs (AMD EPYC)."]}